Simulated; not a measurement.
{"series": "Sb on Ga's site in β-Ga2O3, at each charge, as a scatterer of heat", "what_changes": "the charge", "about": "These values are gathered from the members' own records, and the series may have further members that aren't given here. A pair of members is compared in the methods that have both. The methods disagree on it if two put it in opposite orders, each by more than any stated margin, and it's otherwise too close to tell if one is within that margin. Signs are counted likewise. A percentage is null where the mean size is within the margin. Agreement between methods doesn't show that they're right.", "quantities": [{"quantity": "the thermal resistivity that 1e20 defects per cm³ add at 300 K, in m K/kW", "methods_and_checks": ["Each value is from VASP's force constants in that method, our T-matrix for one defect, and phono3py's Boltzmann equation, with our own sum over the three lowest branches. HSE06 and PBEsol take part of their force constants from r²SCAN, so the three aren't independent. Scattering by free carriers is left out, and for dopants that give them the measured added resistivity is typically four times r²SCAN's. For other impurities r²SCAN's is typically off by a factor of 1.6, either way. Both missed our pass mark of 1.5. Defects nearly always lower the conductivity, so the tally of signs says little here."], "members": [{"member": "a charge of +2", "note": "It's at 4i (0.3412, 0, 0.1853).", "r²SCAN": 5.31, "HSE06": 5.24, "PBEsol": 5.36}, {"member": "a charge of 0", "note": "It's at 4i (0.3412, 0, 0.1853).", "r²SCAN": 19.2, "HSE06": 17.1, "PBEsol": 19.8}], "agreement": {"all methods": {"on_each_member's_sign": {"agree": 2, "disagree": 0}, "on_each_pair's_order": {"agree": 1, "disagree": 0}}, "HSE06 against r²SCAN": {"on_each_member's_sign": {"agree": 2, "disagree": 0}, "on_each_pair's_order": {"agree": 1, "disagree": 0}, "mean_difference": -1.08, "mean_absolute_difference_as_percent_of_the_mean_size": 8.9, "mean_absolute_difference_in_changes_between_members_as_percent_of_their_mean_size": 14.6}, "PBEsol against r²SCAN": {"on_each_member's_sign": {"agree": 2, "disagree": 0}, "on_each_pair's_order": {"agree": 1, "disagree": 0}, "mean_difference": 0.325, "mean_absolute_difference_as_percent_of_the_mean_size": 2.7, "mean_absolute_difference_in_changes_between_members_as_percent_of_their_mean_size": 4.0}}}, {"quantity": "the fall in the conductivity, as a mean over directions, at 300 K with 1e20 defects per cm³, in per cent", "methods_and_checks": ["Each value is from VASP's force constants in that method, our T-matrix for one defect, and phono3py's Boltzmann equation, with our own sum over the three lowest branches. HSE06 and PBEsol take part of their force constants from r²SCAN, so the three aren't independent. Scattering by free carriers is left out, and for dopants that give them the measured added resistivity is typically four times r²SCAN's. For other impurities r²SCAN's is typically off by a factor of 1.6, either way. Both missed our pass mark of 1.5. Defects nearly always lower the conductivity, so the tally of signs says little here."], "members": [{"member": "a charge of +2", "note": "It's at 4i (0.3412, 0, 0.1853).", "r²SCAN": 9.2, "HSE06": 7.9, "PBEsol": 8.4}, {"member": "a charge of 0", "note": "It's at 4i (0.3412, 0, 0.1853).", "r²SCAN": 26.8, "HSE06": 22.0, "PBEsol": 25.4}], "agreement": {"margin": 1.0, "all methods": {"on_each_member's_sign": {"agree": 2, "disagree": 0}, "on_each_pair's_order": {"agree": 1, "disagree": 0}}, "HSE06 against r²SCAN": {"on_each_member's_sign": {"agree": 2, "disagree": 0}, "on_each_pair's_order": {"agree": 1, "disagree": 0}, "mean_difference": -3.05, "mean_absolute_difference_as_percent_of_the_mean_size": 16.9, "mean_absolute_difference_in_changes_between_members_as_percent_of_their_mean_size": 19.9}, "PBEsol against r²SCAN": {"on_each_member's_sign": {"agree": 2, "disagree": 0}, "on_each_pair's_order": {"agree": 1, "disagree": 0}, "mean_difference": -1.1, "mean_absolute_difference_as_percent_of_the_mean_size": 6.1, "mean_absolute_difference_in_changes_between_members_as_percent_of_their_mean_size": 3.4}}}, {"quantity": "the guest's mean stiffness against being moved alone, as a change in per cent from that of the atom that it replaces", "methods_and_checks": ["Each value is from VASP's force constants in that method, our T-matrix for one defect, and phono3py's Boltzmann equation, with our own sum over the three lowest branches. HSE06 and PBEsol take part of their force constants from r²SCAN, so the three aren't independent. Scattering by free carriers is left out, and for dopants that give them the measured added resistivity is typically four times r²SCAN's. For other impurities r²SCAN's is typically off by a factor of 1.6, either way. Both missed our pass mark of 1.5."], "members": [{"member": "a charge of +2", "note": "It's at 4i (0.3412, 0, 0.1853).", "r²SCAN": 122.0, "HSE06": 140.0, "PBEsol": 126.0}, {"member": "a charge of 0", "note": "It's at 4i (0.3412, 0, 0.1853).", "r²SCAN": -8.0, "HSE06": -1.0, "PBEsol": -2.0}], "agreement": {"margin": 2.0, "all methods": {"on_each_member's_sign": {"agree": 1, "disagree": 0, "too_close_to_tell": 1}, "on_each_pair's_order": {"agree": 1, "disagree": 0}}, "HSE06 against r²SCAN": {"on_each_member's_sign": {"agree": 1, "disagree": 0, "too_close_to_tell": 1}, "on_each_pair's_order": {"agree": 1, "disagree": 0}, "mean_difference": 12.5, "mean_absolute_difference_as_percent_of_the_mean_size": 19.2, "mean_absolute_difference_in_changes_between_members_as_percent_of_their_mean_size": 8.5}, "PBEsol against r²SCAN": {"on_each_member's_sign": {"agree": 1, "disagree": 0, "too_close_to_tell": 1}, "on_each_pair's_order": {"agree": 1, "disagree": 0}, "mean_difference": 5.0, "mean_absolute_difference_as_percent_of_the_mean_size": 7.7, "mean_absolute_difference_in_changes_between_members_as_percent_of_their_mean_size": 1.5}}}]}